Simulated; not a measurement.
{"formula": "ScCl3", "space_group": "R-3", "property": "relaxed structure and ground state", "method": {"name": "vdW-DF2", "program": "VASP 6.6.1", "in_general": "The crystal is relaxed with density functional theory in VASP, a plane-wave PAW code, using vdW-DF2, a nonlocal van der Waals functional, with spin. DFT starts from a learned potential's guess (PET-MAD or PET-OMat) where that lies near the starting structure, and from the starting structure too where the guess goes far. A few collinear magnetic orders are tried wherever a moment survives, and the relaxation keeps the starting symmetry unless such an order lowers it. All this is at 0 K, for perfectly ordered crystals, without zero-point energy, spin–orbit coupling or a Hubbard U. VASP gives the energies, forces and stresses, and our own optimiser moves the atoms and the cell, with the stress corrected for the finite cutoff."}, "structure": {"cell": {"a": 6.509, "c": 17.91}, "sites": [["Sc", "6c", 0, 0, 0.1667], ["Cl", "18f", -0.0004, 0.3583, 0.5801]], "relaxed_in": "vdW-DF2", "starting_structure": "a measured one from the Crystallography Open Database", "before_relaxation": {"space_group": "R-3", "cell": {"a": 6.378, "c": 17.79}, "sites": [["Sc", "6c", 0, 0, 0.1667], ["Cl", "18f", 0.001, 0.3457, 0.5791]]}}, "values": {"volume_Å3_per_atom": 27.38, "density_g_per_cm3": 2.29, "formation_energy_eV_per_atom": -2.425, "band_gap_eV": 3.46, "least_direct_gap_eV": 3.6, "magnetic_order": "none"}, "measured": ["Measured at 293 K: a = 6.378 Å and c = 17.790 Å (Acta Chemica Scandinavica, 1994; COD 1558410). The relaxed volume is 4.8% larger. In the measured cell, the relaxed fractional coordinates put every atom within 0.09 Å of its measured place."], "notes_on_the_results": {"notes": ["Relaxed ScCl₃: space group R-3, 8 atoms in the primitive cell, 27.38 Å³ per atom, 2.29 g/cm³", "Neighbours: Sc has 6 Cl at 2.54 Å [ScCl₆ octahedron, angles 84 to 94°]. Cl has 2 Sc at 2.54 Å (96° apart). The shortest Sc–Sc distance is 3.76 Å.", "The strongest bonds, judged by their lengths, form layers, and the shortest contact between those is Cl–Cl at 3.74 Å.", "Formation energy: −2.425 eV per atom, from hcp Sc (space group P6_3/mmc) and Cl₂ molecules.", "Magnetism: no moments survive from a start with parallel spins.", "Band gap (vdW-DF2): 3.46 eV, indirect, from Γ to a point near k = (0.51, −0.02, 0.05). The least direct gap is 3.60 eV, at a point near k = (0.39, −0.19, 0.17). Here k is in the reciprocal axes of the conventional cell."]}, "run_times": {"this_calculation": ["VASP, vdW-DF2 single point (8 atoms, 25 k-points, spin-polarised, light settings): 36 s on 16 vCPUs (AMD EPYC).", "The learned potential PET-OMat, finite-difference Hessian to precondition DFT's relaxation, 2 runs (8 atoms): 12 s each on 4 vCPUs (AMD EPYC).", "VASP, vdW-DF2 relaxation, 2 runs (8 atoms): 2.5 min (98 k-points, 3 steps) and 3.0 min (25 k-points, 6 steps) on 16 vCPUs (AMD EPYC).", "VASP, vdW-DF2 single point with band energies (8 atoms, 50 k-points, bands at 170 k-points): 2.3 min on 16 vCPUs (AMD EPYC).", "Together these used 2.3 vCPU-hours."]}}